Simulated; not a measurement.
{"formula": "Ca3NiMnO6", "space_group": "R-3c", "property": "band gap and magnetic moments under pressure", "method": {"name": "r²SCAN+U (U = 2.4 eV on Ni and 1.7 eV on Mn), from cells of slightly less and more volume with the shape and atoms relaxed, at 0 K", "program": "dft", "known_error": "In our tests of r²SCAN on nine mostly stiff crystals without moments, the gap's dE/d ln V was on average 1.0 eV from the measured one and its dE/dP 7 meV per GPa, though a soft crystal's error per GPa can be many times that, and those tests say nothing of a magnet's slopes."}, "notes": ["The remaining notes are on the crystal's structure and ground state.", "In our tests on oxides, the gap in r²SCAN with a U missed measured ones by 0.5 eV on average, and was about as often too wide as too narrow.", "r²SCAN+U can choose the wrong magnetic order, or give one to a crystal that really has none."], "caution": "The crystal's structure or ground state is in some doubt; see the notes after the results.", "values": {"gap_slope_with_pressure_meV_per_GPa": 14.6, "gap_slope_with_log_volume_eV": -1.94, "least_direct_gap_slope_with_log_volume_eV": -2.14, "log_moment_slope_with_log_volume": 0.27, "hydrostatic_bulk_modulus_GPa": 133}, "structure": {"cell": {"a": 9.104, "c": 10.544}, "sites": [["Ca", "18e", 0.362, 0, 0.25], ["Ni", "6a", 0, 0, 0.25], ["Mn", "6b", 0, 0, 0], ["O", "36f", 0.0302, 0.1799, 0.3916]], "relaxed_in": "r²SCAN+U (U = 2.4 eV on Ni and 1.7 eV on Mn)", "starting_structure": "a calculated one from the Materials Project"}, "ground_state": {"method": "r²SCAN+U", "program": "dft", "energy_above_hull_meV_per_atom": 2, "band_gap_eV": 2.95, "magnetic_order": "ferrimagnetic", "kind_of_order_is_decided_in_this_method": false}, "notes_on_the_results": {"notes": ["With 2% less and more volume (steps of 0.02 in ln V), and the shape and atoms relaxed, in the same magnetic order, the pressure changes by +2.79 and −2.54 GPa, which is a bulk modulus of 133 GPa. Each 1% of volume changes a by 0.37% and c by 0.26%.", "The r²SCAN+U gap changes by +38 meV when squeezed and by −40 meV when stretched, so dE/d ln V is −1.94 eV and dE/dP is 14.6 meV per GPa.", "The least direct gap changes by +43 meV when squeezed and by −43 meV when stretched, so its dE/d ln V is −2.14 eV and its dE/dP is 16.0 meV per GPa.", "The integral of the spin density's size, which is 0.47 μB per atom, changes by −0.54% when squeezed and by +0.55% when stretched, so d ln m/d ln V is 0.27. The net moment doesn't change.", "The remaining notes are on the crystal's structure and ground state.", "The magnetic order is undecided, since the lowest states are too close to rank with confidence.", "The gap depends on the order: in r²SCAN+U and on the same k-points, another state, with opposed spins and no net moment, has a gap that is 0.09 eV wider."]}, "run_times": {"this_property": ["r²SCAN+U relaxation in a fixed cell, 5 runs (22 atoms, 160 k-points, spin-polarised): from 17 s (1 step) to 32 s (4 steps) on 16 vCPUs (AMD EPYC), summing to 2.0 min.", "r²SCAN+U single point with band energies, 3 runs (22 atoms, 160 k-points, bands at 28 k-points, spin-polarised): 13 to 20 s each on 16 vCPUs (AMD EPYC), summing to 53 s.", "Together these used 46 vCPU-minutes."]}}